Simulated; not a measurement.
{"formula": "Cu2SiSe3", "space_group": "Cc", "property": "phonon spectrum", "method": {"name": "harmonic phonons by finite displacements in r²SCAN", "program": "The DFT code for the forces and phonopy 4.13 for the interpolation, with our own scripts for the force constants and sums", "known_error": "In our tests of r²SCAN on insulators without moments, the highest optical frequency at Γ, without any longitudinal shift, was typically 1.3% from the measured one (91 crystals) and the entropy at 298 K 1.2% (62), with nine in ten within about 6 and 4%, but one soft polar mode was 30% too low."}, "notes": ["The force constants are from frozen waves at 6 distinct wavevectors, on a superlattice that is at least 13 Å across.", "The LO–TO splitting is from Born charges and ε∞ found by perturbation theory with r²SCAN.", "The optical frequencies at Γ are without the shift of the longitudinal modes.", "The sums over the modes are given whether or not the crystal survives to each temperature, and leave out anharmonicity and thermal expansion.", "An instability between the calculated wavevectors could be missed, as could a weak one to a uniform strain.", "The Debye temperature is that of a Debye spectrum with the same mean frequency, and can lie far from the usual one, which rests on the sound waves.", "The dispersion's lines are in the reciprocal axes of the conventional cell, and run from Γ up to the wave that doubles the primitive cell. A point with * is interpolated, which is least sure for the lowest branches, and can make a real mode imaginary. At ζ = 0 the longitudinal modes have their shift for that direction.", "Wavevectors q are in the reciprocal axes of the conventional cell. After ≡ comes the shortest equivalent one.", "The remaining notes are on the crystal's structure and ground state.", "r²SCAN puts Cu's and Ag's filled d levels too high, so such a compound's gap is typically 0.6 to 1.1 eV too narrow, and can close."], "values": {"has_imaginary_modes": false, "highest_frequency_cm-1": 449, "optical_frequencies_at_gamma_cm-1": [53, 54, 56, 65, 78, 80, 91, 98, 102, 116, 137, 147, 151, 159, 162, 168, 174, 187, 188, 195, 198, 200, 205, 206, 209, 212, 214, 289, 345, 367, 387, 429, 429], "highest_longitudinal_frequency_at_gamma_cm-1": 445, "frequencies_at_zone_boundary_cm-1": {"q = (0, 0, 1/2)": [42, 42, 46, 46, 61, 61, 80, 80, 92, 92, 101, 101, 126, 126, 141, 141, 156, 156, 170, 170, 191, 191, 197, 197, 201, 201, 208, 208, 212, 212, 322, 322, 389, 389, 428, 428], "q = (1, 0, 0) ≡ (0, 1, 0)": [44, 48, 51, 55, 60, 63, 67, 71, 79, 94, 102, 109, 120, 123, 135, 154, 155, 163, 175, 176, 190, 190, 195, 196, 197, 200, 204, 209, 210, 219, 290, 333, 383, 392, 433, 449], "q = (1/2, 1/2, 0)": [49, 53, 60, 62, 62, 70, 72, 74, 84, 93, 108, 112, 114, 121, 148, 150, 153, 160, 170, 173, 187, 188, 194, 196, 199, 200, 203, 210, 211, 216, 289, 332, 375, 395, 434, 444], "q = (1/2, 1/2, 1/2)": [51, 53, 56, 58, 62, 65, 71, 74, 80, 86, 99, 99, 129, 136, 141, 143, 154, 159, 168, 173, 189, 193, 193, 196, 200, 202, 203, 208, 210, 215, 312, 314, 393, 397, 436, 443], "q = (1, 0, 1/2) ≡ (0, 1, 1/2)": [54, 54, 60, 60, 65, 65, 80, 80, 86, 86, 103, 103, 135, 135, 140, 140, 150, 150, 174, 174, 191, 191, 193, 193, 197, 197, 205, 205, 214, 214, 313, 313, 392, 392, 434, 434]}, "dispersion_cm-1": {"(ζ, 0, 0)": {"ζ = 0": [0, 0, 0, 53, 54, 56, 65, 78, 80, 91, 98, 102, 116, 139, 147, 151, 159, 162, 169, 174, 187, 189, 195, 198, 200, 205, 207, 209, 212, 214, 289, 345, 367, 388, 429, 444], "ζ = 1/2*": [44, 49, 57, 61, 63, 67, 73, 76, 83, 95, 109, 109, 113, 134, 138, 151, 157, 160, 169, 173, 189, 190, 193, 196, 197, 202, 202, 207, 211, 217, 289, 332, 374, 395, 434, 444], "ζ = 1": [44, 48, 51, 55, 60, 63, 67, 71, 79, 94, 102, 109, 120, 123, 135, 154, 155, 163, 175, 176, 190, 190, 195, 196, 197, 200, 204, 209, 210, 219, 290, 333, 383, 392, 433, 449]}, "(0, ζ, 0)": {"ζ = 0": [0, 0, 0, 53, 54, 56, 65, 78, 80, 91, 98, 102, 116, 137, 148, 151, 159, 162, 168, 174, 188, 188, 195, 198, 200, 206, 206, 209, 214, 214, 289, 345, 380, 387, 429, 433], "ζ = 1/2*": [26, 39, 53, 57, 61, 65, 67, 71, 76, 86, 95, 100, 113, 135, 147, 153, 156, 162, 171, 176, 185, 191, 196, 196, 200, 203, 204, 209, 212, 217, 290, 339, 381, 390, 430, 442], "ζ = 1": [44, 48, 51, 55, 60, 63, 67, 71, 79, 94, 102, 109, 120, 123, 135, 154, 155, 163, 175, 176, 190, 190, 195, 196, 197, 200, 204, 209, 210, 219, 290, 333, 383, 392, 433, 449]}, "(0, 0, ζ)": {"ζ = 0": [0, 0, 0, 53, 54, 56, 65, 78, 80, 91, 98, 102, 116, 137, 147, 151, 159, 162, 168, 174, 187, 189, 195, 199, 200, 205, 207, 209, 212, 214, 311, 345, 367, 390, 429, 429], "ζ = 1/4*": [26, 27, 51, 53, 58, 60, 62, 80, 84, 93, 95, 102, 113, 138, 145, 147, 158, 159, 169, 171, 189, 191, 195, 200, 200, 203, 206, 207, 213, 213, 313, 335, 378, 391, 428, 429], "ζ = 1/2": [42, 42, 46, 46, 61, 61, 80, 80, 92, 92, 101, 101, 126, 126, 141, 141, 156, 156, 170, 170, 191, 191, 197, 197, 201, 201, 208, 208, 212, 212, 322, 322, 389, 389, 428, 428]}}, "density_of_states": {"bin_width_cm-1": 25, "percent_of_modes": [0, 3, 17, 10, 6, 8, 11, 14, 14, 0, 0, 1, 3, 2, 0, 5, 0, 6]}, "mean_frequency_cm-1": 176, "mean_frequency_by_element_cm-1": {"Cu": 120, "Si": 333, "Se": 162}, "debye_temperature_of_the_mean_frequency_K": 338, "widest_gap_cm-1": 70, "branch_groups": [{"branches": 20, "range_cm-1": [0, 177], "kinetic_energy_percent": {"Se": 48, "Cu": 47}}, {"branches": 10, "range_cm-1": [185, 219], "kinetic_energy_percent": {"Se": 73, "Cu": 27}}, {"branches": 2, "range_cm-1": [289, 345], "kinetic_energy_percent": {"Si": 80, "Se": 20}}, {"branches": 2, "range_cm-1": [367, 399], "kinetic_energy_percent": {"Si": 83, "Se": 16}}, {"branches": 2, "range_cm-1": [427, 449], "kinetic_energy_percent": {"Si": 83, "Se": 16}}], "zero_point_energy_meV_per_atom": 32.8, "vibrational_free_energy_meV_per_atom": {"50 K": 32, "100 K": 27, "200 K": 7, "298 K": -24, "600 K": -161, "1000 K": -403}, "vibrational_entropy_J_per_K_mol_atoms": {"50 K": 4.6, "100 K": 12.8, "200 K": 25.8, "298 K": 34.7, "600 K": 51.4, "1000 K": 64.0}, "isochoric_heat_capacity_J_per_K_mol_atoms": {"50 K": 8.1, "100 K": 15.6, "200 K": 21.3, "298 K": 23.1, "600 K": 24.4, "1000 K": 24.8}, "isochoric_specific_heat_at_298_K_J_per_g_K": 0.354, "mean_on_site_force_constant_N_per_m": {"Cu": 66, "Si": 205, "Se": 150}, "rms_displacement_along_one_axis_at_298_K_Å": {"Cu": 0.13, "Si": 0.091, "Se": 0.097}, "rms_displacement_along_one_axis_at_0_K_Å": {"Cu": 0.054, "Si": 0.049, "Se": 0.042}, "rms_displacement_by_axis_at_298_K_Å": {"Cu": {"a": 0.134, "b": 0.127, "c": 0.129}, "Si": {"a": 0.09, "b": 0.091, "c": 0.092}, "Se": {"a": 0.095, "b": 0.095, "c": 0.1}}}, "structure": {"cell": {"a": 6.676, "b": 11.727, "c": 6.681, "beta": 108.48}, "sites": [["Cu", "4a", 0, 0.0867, 0], ["Cu", "4a", 0.0088, 0.2548, 0.5013], ["Si", "4a", 0.0262, 0.4151, 0.0227], ["Se", "4a", 0.3828, 0.4152, 0.1217], ["Se", "4a", 0.3876, 0.0786, 0.143], ["Se", "4a", 0.3875, 0.2418, 0.6251]], "relaxed_in": "r²SCAN", "starting_structure": "a calculated one from the Materials Project"}, "ground_state": {"method": "r²SCAN", "program": "dft", "energy_above_hull_meV_per_atom": 19, "magnetic_order": "none"}, "notes_on_the_results": {"notes": ["The zone's boundary is listed only where a wave doubles the cell. The softest mode there has 51% of its kinetic energy on Se and 45% on Cu. Cu moves furthest."]}, "run_times": {"this_property": ["r²SCAN single point, 163 runs: from 23 s (12 atoms, 6×6×6 k-mesh) to 2.2 min (24 atoms, 108 k-points) on 16 vCPUs (AMD EPYC), summing to 2.9 h.", "r²SCAN DFPT permittivity and Born charges with their ground state (12 atoms, 180 k-points, further k-points of its own for the field's response): 4.4 min on 16 vCPUs (AMD EPYC).", "phonopy, phonon spectrum and thermal properties from given force constants (12 atoms): 5 s on 4 vCPUs (AMD EPYC).", "phonopy, phonon density of states from given force constants (12 atoms): 3 s on 4 vCPUs (AMD EPYC).", "phonopy, phonon dispersion from given force constants (12 atoms): 2 s on 4 vCPUs (AMD EPYC).", "Together these used 47 vCPU-hours."]}}